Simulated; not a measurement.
{"formula": "Mg2InSn2", "space_group": "P4/mbm", "property": "electric field gradients and quadrupole couplings", "method": {"name": "r²SCAN", "program": "dft", "known_error": "In our tests on 74 crystals, 83 quadrupole couplings of various elements lay typically 10% from the measured ones, and within 25% four times in five, though small ones can be far off."}, "notes": ["The gradients are for atoms at rest. Vzz is the tensor's principal value of largest size. A coupling is the size of eQVzz/h, for the isotope's tabulated quadrupole moment Q (Stone, IAEA, INDC(NDS)-0833, 2021).", "Spin–orbit coupling is left out, which can move the gradients at and beside In and Sn. In our tests it moved some heavy elements' by next to nothing, and Bi's in Bi₂Se₃ by over half.", "The remaining notes are on the crystal's structure and ground state.", "r²SCAN puts grey tin, the reference for Sn, about 0.1 eV per atom too far below white tin, the metal (against the real difference in Mehl et al., arXiv:2010.07168). So a metal's formation energy can be about 0.1 eV too high for each Sn atom, as our fit to measured intermetallics also finds, with a wide scatter. That changes its energy above the hull only where elemental Sn is a competing phase."], "caution": "Some of these results are doubtful; see the notes after them.", "structure": {"cell": {"a": 8.885, "c": 3.149}, "sites": [["Mg", "4g", 0.1338, 0.6338, 0], ["In", "2b", 0, 0, 0.5], ["Sn", "4h", 0.3377, 0.8377, 0.5]], "relaxed_in": "r²SCAN", "starting_structure": "a calculated one from the Alexandria database"}, "values": {"sites": {"Mg": {"Vzz_1e21_V_per_m2": 0.77, "asymmetry": 0.31, "isotope": "25Mg", "quadrupole_coupling_size_MHz": 3.71, "highest_NQR_line_MHz": 1.09}, "In": {"Vzz_1e21_V_per_m2": -10.9, "asymmetry": 0.0, "Vzz_axis": "along c (towards a neighbouring In)", "isotope": "115In", "quadrupole_coupling_size_MHz": 203, "highest_NQR_line_MHz": 33.8}, "Sn": {"Vzz_1e21_V_per_m2": 11.3, "asymmetry": 0.81}}}, "ground_state": {"method": "r²SCAN", "program": "dft", "energy_above_hull_meV_per_atom": 88, "magnetic_order": "none"}, "notes_on_the_results": {"notes": ["By Löwdin's projections, In's p orbital along the axis of Vzz holds 0.72 electrons, and the two across it 0.58 each on average. These counts move charge from anions to cations, so they compare only between sites with like neighbours, and to about 0.03 electron. In our tests an imbalance of under 0.2 electron followed the gradient poorly.", "At Mg and Sn, a coarser mesh of k-points may change the gradient by up to a quarter, or by 0.04 × 10²¹ V/m² where it is small.", "Where the asymmetry is near 1, Vzz's sign and axis say little."]}, "run_times": {"this_property": ["r²SCAN single point with electric field gradients (10 atoms, 1,568 k-points): 17 s on 16 vCPUs (AMD EPYC).", "r²SCAN single point with electric field gradients (10 atoms, 700 k-points): 31 s on 4 vCPUs (AMD EPYC).", "r²SCAN single point (10 atoms, 352 k-points): 27 s on 4 vCPUs (AMD EPYC).", "Together these used 8.4 vCPU-minutes."]}}